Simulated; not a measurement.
{"formula": "CuAsF5", "space_group": "C2/c", "property": "orbital make-up of the electronic states", "method": {"name": "r²SCAN+U+rVV10 (U = 3 eV on Cu), with Löwdin's projections of the states", "program": "our DFT code", "known_error": "In our tests on eleven compounds of Cr to Ni, VASP's U, which acts on other orbitals than our DFT code's, gave the d states 1 to 9 points more of the valence edge, in one made the lowest empty state another band's, and moved the d states' centre up by up to 0.4 eV and the anion's p down by up to 0.6 in the five where those were compared, while another choice of orbitals often changes a share by 10 to 60% of itself."}, "notes": ["Our DFT code projects the states on free atoms' orbitals, made orthogonal by Löwdin's method, and our own script averages over energy, so counts and shares are approximate.", "A shell's centre is the mean energy of the middle 80% of its filled states, over all its element's atoms, and its marks are the means around their 10% and 90% points. Its count includes its share of the bonds, so a formally empty shell has one too.", "What a shell has below the lowest energy that is counted, as in the 2s bands of N, O and F, is left out, so its count can be short.", "Energies are from the valence-band top, and states are counted down to −12 eV, or −17 for As 4s. A shell may have gaps between its marks, so its centre is a mean and needn't be a level. Weight in a distant band can pull a mark far out, and the centre too.", "The U lowers the filled states of the shell that it acts on and raises the empty ones, so these figures depend on its size.", "The shares of the highest filled and the lowest empty state are means over any states that are degenerate with them. Those within 0.3 eV can differ, since a flatter band nearby can outweigh that state.", "The rest of the states lies in shells that aren't named, such as most elements' outer s, or in no orbital, as between the atoms. Most metals' empty p shells aren't projected on, so their neighbours' counts and shares take in part of that weight.", "The remaining notes are on the crystal's structure and ground state.", "In our tests on five chlorides and bromides, the gap in r²SCAN with a U was up to 1.5 eV too narrow. We have tested no fluoride, whose gap may be several eV too narrow.", "r²SCAN+U+rVV10 can choose the wrong magnetic order, or give one to a crystal that really has none."], "caution": "The crystal's structure or ground state is in some doubt; see the notes after the results.", "values": {"filled_shells": {"Cu 3d": {"electrons_per_atom": 9.1, "centre_eV": -2.74, "lower_mark_eV": -5.2, "upper_mark_eV": -0.9}, "As 4s": {"electrons_per_atom": 1.6, "centre_eV": -6.36, "lower_mark_eV": -9.7, "upper_mark_eV": -0.2}, "As 4p": {"electrons_per_atom": 1.3, "centre_eV": -4.18, "lower_mark_eV": -5.9, "upper_mark_eV": -0.4}, "F 2p": {"electrons_per_atom": 5.6, "centre_eV": -3.32, "lower_mark_eV": -5.9, "upper_mark_eV": -1.2}}, "shares_within_0.3_eV_of_the_valence_band_top_percent": {"F 2p": 54, "As 4s": 21, "As 4p": 12, "Cu 3d": 12, "the rest": 1}, "shares_within_0.3_eV_of_the_conduction_band_bottom_percent": {"Cu 3d": 77, "F 2p": 18, "As 4p": 2, "the rest": 4}, "shares_of_the_highest_filled_state_percent": {"F 2p": 51, "Cu 3d": 19, "As 4s": 17, "As 4p": 11, "the rest": 2}, "shares_of_the_lowest_empty_state_percent": {"Cu 3d": 75, "F 2p": 16, "As 4p": 4, "the rest": 6}}, "structure": {"cell": {"a": 6.721, "b": 7.648, "c": 7.16, "beta": 100.68}, "sites": [["Cu", "4a", 0, 0, 0], ["As", "4e", 0, 0.4387, 0.25], ["F", "4e", 0, 0.9278, 0.25], ["F", "8f", 0.1186, 0.2769, 0.1364], ["F", "8f", 0.2232, 0.421, 0.475]], "relaxed_in": "r²SCAN+U+rVV10 (U = 3 eV on Cu)", "starting_structure": "a calculated one from the Alexandria database"}, "ground_state": {"method": "r²SCAN+U+rVV10", "program": "our DFT code", "energy_above_hull_meV_per_atom": 61, "magnetic_order": "antiferromagnetic"}, "notes_on_the_results": {"notes": ["The remaining notes are on the crystal's structure and ground state.", "The electrons with a U may settle in several states, and this is the lowest that a search found in this cell."]}, "run_times": {"this_property": ["Our DFT code, r²SCAN+U+rVV10 single point with density of states (14 atoms, 100 k-points, 968-point k-mesh for the density of states, spin-polarised): 60 s on 16 vCPUs (AMD EPYC)."]}}